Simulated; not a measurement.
{"formula": "UO3", "space_group": "Pm-3m", "property": "point defect", "of": {"defect": "O vacancy"}, "method": {"name": "DD-RSH-CAM supercell at one k-point, with the atoms held where r²SCAN left them after a search in PBEsol, and corrected for its size", "program": "VASP 6.6.1, with our DFT code for the band gap and the permittivities, and pydefect 0.10.1 for the correction", "known_error": "Seven anion vacancies' levels were 0.2 eV from measured ones on average."}, "notes": ["Charges from +2 to 0 were calculated, in a supercell of 48 atoms whose images lie 10.1 Å apart. There, at one mean-value k-point, away from Γ, VASP relaxed six defect structures with PBEsol, and then, with r²SCAN, the best at each charge that the defect held. A relaxation stops, often at its first step in the second functional, once it is predicted to gain under 4 meV more in the first or 8 meV in the second, and that gain is counted. One that runs out of steps may have up to 50 meV left. The size correction (after Kumagai and Oba) uses a static permittivity of 23.", "Each charge's spin was chosen at a k-point that splits degenerate levels, and in PBEsol unless another came close there, so a higher one may be the true one.", "The remaining notes are on the crystal's structure and ground state.", "A real form can lie above another if it is made at high pressure or temperature. DFT can also misrank two forms, as r²SCAN puts rutile above anatase, and hcp Co above bcc.", "Where empty 5f levels set the gap, that in r²SCAN can be far narrower than a hybrid functional's, and we haven't tested it against measurement.", "With spin–orbit coupling a gap in r²SCAN is usually too narrow, so it needn't be nearer the real one than the gap without."], "caution": "Some of these results are doubtful; see the notes after them.", "structure": {"cell": {"a": 4.14}, "sites": [["U", "1a", 0, 0, 0], ["O", "3d", 0.5, 0, 0]], "relaxed_in": "r²SCAN", "starting_structure": "a measured one from the Crystallography Open Database"}, "values": {"host_band_gap_eV": 4.54, "stable_charges": [2, 1, 0], "further_charges_may_be_stable": true, "transition_levels": [{"charges": "+2/+1", "above_valence_band_eV": 0.08, "below_conduction_band_eV": 4.45}, {"charges": "+1/0", "above_valence_band_eV": 3.68, "below_conduction_band_eV": 0.85}]}, "ground_state": {"method": "r²SCAN", "program": "our DFT code", "energy_above_hull_meV_per_atom": 19, "magnetic_order": "none"}, "notes_on_the_results": {"notes": ["The perfect crystal gains by a distortion that a defect or a carrier set off in another calculation, so it is probably unstable at 0 K, and these numbers are for the undistorted form.", "VASP then ran DD-RSH-CAM on three of the defect's structures and on the perfect cell, with the atoms held. Those are the states that were stable in r²SCAN or might become so, and the hybrid hasn't tested any other charge. The valence-band top is the perfect cell's highest level, moved by r²SCAN's step from its k-point to the true top, and the gap of 4.5 eV is DD-RSH-CAM's by our DFT code. These values leave out spin–orbit coupling, which narrows the ground state's gap by 0.84 eV. DD-RSH-CAM's share of exact exchange falls from 100% at short range to 17% at long range, which is the inverse of the crystal's electronic permittivity, and is half way between at 0.4 Å. Where a band edge is made of f levels, DD-RSH-CAM's gap can be far too wide. In our tests of CeO₂ and ThO₂, whose f shells are empty, it is 5.0 and 7.3 eV, where HSE06 gives 3.6 and 6.1.", "As the Fermi level rises through the gap, the defect's charge goes from +2 to +1, then 0. (+2/+1) lies 0.08 eV above the valence-band top and 4.45 eV below the conduction-band bottom. (+1/0) lies 3.68 eV above the valence-band top and 0.85 eV below the conduction-band bottom. No negative state was found to be stable in the gap.", "Counting from the valence-band top, the study from r²SCAN's energies, in HSE06's gap of 3.2 eV, has (+2/+1) at 1.89 eV; (+1/0) at 2.60 eV. That puts (+2/+1) 1.35 eV and (+1/0) 0.64 eV below HSE06's conduction-band bottom.", "At a charge of +2, its 2 nearest U (at first 2.07 Å away) move about 0.1 Å outwards. At a charge of +1, with one unpaired electron and 90% of the atoms' spin on one U, its 2 nearest U (at first 2.07 Å away) move about 0.1 Å outwards. At a charge of 0, with two unpaired electrons and 90% of the atoms' spin on two U, its 2 nearest U (at first 2.07 Å away) move about 0.1 Å outwards.", "At a charge of +1, DD-RSH-CAM leaves a force of 1.5 eV/Å, net of any in the perfect cell, on an atom, so that state might gain up to some tenths of an eV by relaxing.", "Much of the conduction-band bottom lies on U, whose 5f levels r²SCAN misplaces, so the defect's levels are less sure than usual. No run was made at a negative charge, since the search stops where PBEsol shows no level of the defect's own for more electrons, so such a state isn't ruled out. That near the valence-band top, and at so high a charge, (+2/+1) may not lie in the gap at all, given the error of the correction for the cell's size.", "The remaining notes are on the crystal's structure and ground state.", "The crystal lies 19 meV per atom above another structure of this formula, one from our own calculations in space group I4/mmm."]}, "run_times": {"this_property": ["Our DFT code, r²SCAN DFPT permittivity and Born charges with their ground state (4 atoms, 256 k-points, 256-point k-mesh for the field's response in a reduced basis, 800-point k-mesh for the sum of the electric susceptibility): 34 s on 4 vCPUs (AMD EPYC).", "Our DFT code, RPA@r²SCAN dielectric matrix at one q-point with its ground state (4 atoms, 2×2×2 k-mesh, 637 empty bands, 150 eV screening cutoff): 7 s on 4 vCPUs (Intel Xeon).", "Our DFT code, DD-RSH-CAM single point (4 atoms, 128 k-points): 18 s on 16 vCPUs (Intel Xeon).", "Our DFT code, r²SCAN single point (4 atoms, 128 k-points): 2 s on 4 vCPUs (AMD EPYC).", "Our DFT code, HSE06 single point (4 atoms, 128 k-points): 5 s on 16 vCPUs (Intel Xeon).", "Our DFT code, r²SCAN single point with band energies (4 atoms, 256 k-points, bands at 4 k-points): 6 s on 4 vCPUs (Intel Xeon).", "Our DFT code, r²SCAN DFPT Γ-point phonons, permittivity and Born charges with their ground state (4 atoms, 256 k-points, 256-point k-mesh for the field's response in a reduced basis, 800-point k-mesh for the sum of the electric susceptibility): 91 s on 4 vCPUs (Intel Xeon).", "pydefect, finite-size charge corrections, 7 runs: 2 to 4 s each on 4 vCPUs, summing to 18 s.", "Its runs, timed or not, include those on the perfect crystal, and the semilocal search for the defect's structures."]}}